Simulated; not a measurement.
{"formula": "Sr2Pd2Ag", "space_group": "C2/c", "property": "Bader charges", "method": {"name": "r²SCAN, with Bader's analysis of the density", "program": "our DFT code", "known_error": "In our tests on over 100 crystals, our DFT code's and VASP's mean charges of an element differed by 0.01 e in the median, and by about 0.3 e at most, in perchlorates, where our DFT code's match a calculation with all the electrons."}, "notes": ["A Bader charge is not an oxidation state: in a salt it's usually smaller, and in an alloy it also counts how the atoms share the space.", "Our own script averages the atoms' charges, and gives any maximum of the density on a bond between two like atoms of a non-metal or metalloid to those atoms.", "Electrons between the atoms, as in an electride, count as an atom's unless the density has a maximum there."], "caution": "The crystal's structure or ground state is in some doubt; see the notes after the results.", "structure": {"cell": {"a": 10.158, "b": 5.832, "c": 8.507, "beta": 104.6}, "sites": [["Sr", "8f", 0.1494, 0.1447, 0.1505], ["Pd", "8f", 0.1325, 0.3645, 0.5028], ["Ag", "4e", 0, 0.6516, 0.25]], "relaxed_in": "r²SCAN", "starting_structure": "a calculated one from the Open Quantum Materials Database"}, "values": {"mean_charges_e": {"Sr": 1.32, "Pd": -1.0, "Ag": -0.64}, "mean_basin_volumes_Å3": {"Sr": 19.9, "Pd": 27.2, "Ag": 27.5}}, "ground_state": {"method": "r²SCAN", "program": "our DFT code", "energy_above_hull_meV_per_atom": 9, "magnetic_order": "none"}, "notes_on_the_results": {"notes": ["The remaining notes are on the crystal's structure and ground state.", "The crystal lies 9 meV per atom above another structure of this formula, one built by analogy with a form of Ca₂Pd₂Ag, in space group Immm."]}, "run_times": {"this_property": ["Our DFT code, r²SCAN single point with Bader charges (10 atoms, 405 k-points): 16 s on 16 vCPUs (AMD EPYC)."]}}